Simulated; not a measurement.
{"material": "ZrO2 with Nb on 6.25% of the cation sites and N on 3.12% of the anion sites, stress-free", "series": ["Fluorite oxides with 2 Nb on cation sites and 2 N on anion sites, in a cell of 32 formula units, stress-free: the host changes", "ZrO2 with n Nb on cation sites and n N on anion sites, in a cell of 32 formula units, stress-free: the number n changes", "ZrO2 with 2 X on cation sites and 2 N on anion sites, in a cell of 32 formula units, stress-free: the element X changes"], "method": "Plane-wave PAW DFT in our DFT code, with static nuclei, in a neutral periodic cell of 32 formula units, Zr30Nb2O62N2. Structures were searched with the learned potential PET-MAD, which also proposed the steps, and relaxed on r²SCAN+rVV10's forces at the k-point (¼, ¼, ¼). Values in r²SCAN, PBEsol and LDA are each relaxed again in that functional, on its own lattice, and HSE06's are single points on the r²SCAN+rVV10 structures. Energies, gaps and charges are taken on four k-points that include Γ, after a search for lower electronic states, which also tries spin in the main method, and in the others if the gap is narrow. A gap is between the last filled and the first empty level there, a defect's included. The smooth cutoff is centred at 570 eV, or 510 eV in HSE06. The cell's edges are free and its angles held. The polar phase's long axis is a, its polar and spacer layers alternate along b, and its polar axis is c. Space groups are those of the pure oxides. The starting state was tested for a plateau by relaxing its atoms further, towards 0.001 eV/Å, and then its cell if they moved, and any fall of over 0.5 meV per formula unit was kept. The reversed states and any minimum on a route weren't tested so. The cations are in one fixed quasi-random arrangement. Coordinations are Hoppe's effective ones, with their weighted bond lengths. The dopants' and vacancies' sites aren't searched again in the reversed state, so it can differ in energy. Uniform reversal is a climbing elastic band on which the rows of anions along c are held in step, as is the ions' net shift along a and b. The atoms are otherwise free. A barrier is its top over the starting state. That top wasn't tested for a second unstable direction, so a lower way may lie beside it. The polarisation is half the charge that a reversal moves along c, by Berry phases. Those phases, and the images' and the reversed state's energies, are at (¼, ¼, ¼). The steepest slope is the field along c at which the band's own path would run downhill throughout. Nothing is relaxed in a field, so it only estimates the intrinsic coercive field. Real films switch by nuclei and moving walls, at lower fields. The free path holds no atoms, and its barrier depends on the cell's size. It was searched with PET-MAD, on which its way between the saddles rests. The other methods have only the saddle that is highest in the main one.", "known_errors": ["The checks against measurements give mean differences, for r²SCAN+rVV10 unless another method is named. Our marks were set beforehand. A value's is in brackets, and changes between compositions or stresses have to be within 50% of their size, with 80% going the right way.", "The polarisation by the tetragonal route, against spontaneous ones inferred from Y-doped HfO2 films: 12% off on 3 values (mark 20%). This met our marks.", "That polarisation, against √3 times the remanent one of (111) HfO2 films with Ce, Y or Zr: 2.1 times as large on 5 values (mark 20%); the changes are 46% off; 2 of 2 go the right way. This missed our marks. A remanent value counts only the part of a film that is polar and switches.", "The steepest slope of a uniform reversal's energy against its polarisation, on the route where it's least, against the coercive fields along c of (111) HfO2 films with Ce, Y or Zr: 7.7 times as large on 5 values (mark 50%). This missed our marks. Films switch by nuclei and moving walls.", "Barriers have no measured values. Other dopants weren't checked, nor the effects of vacancies or strain.", "VASP's r²SCAN+rVV10 differs by 4% on 22 barriers (of 74 meV per formula unit on average).", "In undoped crystals, on 24 barriers (of 106 meV per formula unit on average), the differences from the RPA are 5% for r²SCAN+rVV10, 7% for r²SCAN, 5% for PBEsol, 9% for LDA and 12% for HSE06.", "The free path is searched twice, the second time harder, and the lower sound one is kept. ", "Our DFT code warns that the Berry phases' mesh is coarse, but 2×2×4 k-points changed 15 polarisations by 0.3% at most.", "Another quasi-random arrangement of the dopants changed 48 uniform barriers by 11% on average, and 37 meV per formula unit at most."], "doubts": ["Some of these results are doubtful; see the notes after them."], "starting_state": {"r²SCAN+rVV10": {"a_b_c_A": [5.27, 5.05, 5.08], "volume_per_cation_site_A3": 33.8, "by_element": {"Nb": {"coordination": 6.2, "bond_A": 2.052, "bader_charge_e": 2.78}, "Zr": {"coordination": 6.7, "bond_A": 2.147, "bader_charge_e": 2.68}, "O": {"coordination": 3.4, "bond_A": 2.14, "bader_charge_e": -1.34}, "N": {"coordination": 3.3, "bond_A": 2.089, "bader_charge_e": -1.57}}, "mean_anion_shifts_from_fluorite_A": {"tetragonal_along_a": 0.363, "polar_along_c": 0.282, "antipolar_along_c": 0.278}}, "gap_eV": {"r²SCAN+rVV10": 3.52, "HSE06": 4.49}}, "uniform_reversal": {"by the tetragonal structure": {"motion": "The threefold oxygens go back through their fluorite sites, and the same layers end polar.", "barrier_meV_per_formula_unit": {"r²SCAN+rVV10": 36.5, "r²SCAN": 35.0, "PBEsol": 37.0, "LDA": 36.5, "HSE06": 35.2}, "polarisation_uC_per_cm2": {"r²SCAN+rVV10": 53.0, "r²SCAN": 50.7, "PBEsol": 54.0, "LDA": 56.1}, "steepest_slope_as_a_field_there_and_back_MV_per_cm": {"r²SCAN+rVV10": [8.7, 10.2], "r²SCAN": [7.9, 9.6], "PBEsol": [9.0, 10.4], "LDA": [10.0, 10.8]}, "reversed_state's_energy_meV_per_formula_unit": {"r²SCAN+rVV10": -0.4, "r²SCAN": -0.2, "PBEsol": -1.2, "LDA": -1.6}, "r²SCAN+rVV10": {"tetragonal_minimum": "yes", "anions'_mean_travel_against_the_cations_A": 0.566, "effective_charge_of_an_anion_over_that_travel_e": -1.97, "images": {"charge_switched_uC_per_cm2": [0.0, 7.8, 15.3, 23.0, 30.4, 41.2, 53.7, 66.8, 78.1, 84.7, 91.8, 98.7, 105.9], "energy_meV_per_formula_unit": [0.0, 5.9, 18.9, 30.9, 34.7, 28.6, 22.5, 29.0, 36.6, 33.1, 20.6, 6.3, -0.4], "largest_force_left_eV_per_A": 0.03}}, "top": {"r²SCAN+rVV10": {"a_b_c_A": [5.242, 5.082, 5.089], "volume_per_cation_site_A3": 33.89, "by_element": {"Nb": {"coordination": 5.0, "bond_A": 1.994, "bader_charge_e": 2.74}, "Zr": {"coordination": 6.4, "bond_A": 2.139, "bader_charge_e": 2.69}, "O": {"coordination": 3.2, "bond_A": 2.132, "bader_charge_e": -1.34}, "N": {"coordination": 2.8, "bond_A": 2.043, "bader_charge_e": -1.55}}, "mean_anion_shifts_from_fluorite_A": {"tetragonal_along_a": 0.313, "polar_along_c": -0.128, "antipolar_along_c": -0.091}}, "gap_eV": {"r²SCAN+rVV10": 3.62, "HSE06": 4.61}}}, "with the layers changing roles": {"motion": "The spacer layers turn polar as the polar ones turn into spacers. Halfway is the Pbcn structure, or the tetragonal one where the antipolar shift vanishes.", "barrier_meV_per_formula_unit": {"r²SCAN+rVV10": 95.2, "r²SCAN": 66.4, "PBEsol": 97.4, "HSE06": 47.4}, "HSE06_along_the_band": {"about": "The r²SCAN+rVV10 top is image 6, where the start is 0. HSE06 was run on each inner image whose r²SCAN+rVV10 energy over the start is positive and exceeds 80% of HSE06's at that top, and its highest counts as its top. Its own path wasn't relaxed.", "energy_by_image_meV_per_formula_unit": {"2": 26.9, "3": 44.2, "4": 44.6, "5": 33.2, "6": 34.9, "7": 35.6, "8": 47.4, "9": 47.1, "10": 29.8}}, "another_way": "In r²SCAN+rVV10 this band keeps an antipolar shift halfway, as the Pbcn structure does. A second band to the same state, begun by the tetragonal structure, has a barrier of 39.9 meV per formula unit. So this route's other values aren't for the lowest way to that state.", "polarisation_uC_per_cm2": {"r²SCAN+rVV10": 54.3, "r²SCAN": 51.9, "PBEsol": 55.3, "LDA": 57.6}, "steepest_slope_as_a_field_there_and_back_MV_per_cm": {"r²SCAN": [10.9, 10.8]}, "reversed_state's_energy_meV_per_formula_unit": {"r²SCAN+rVV10": 2.8, "r²SCAN": 3.0, "PBEsol": 5.4, "LDA": 5.7}, "no_field": "In r²SCAN+rVV10, PBEsol and LDA the band takes another way, or is too irregular for one.", "antipolar_shift_near_halfway_A": {"r²SCAN+rVV10": 0.34, "r²SCAN": 0.36, "PBEsol": 0.33, "LDA": 0.01}, "r²SCAN+rVV10": {"anions'_mean_travel_against_the_cations_A": 0.573, "effective_charge_of_an_anion_over_that_travel_e": -2.0, "images": {"charge_switched_uC_per_cm2": [0.0, 11.6, 24.0, 35.3, 45.5, 55.8, 57.1, 54.7, 63.8, 73.2, 84.6, 97.3, 108.7], "energy_meV_per_formula_unit": [0.0, 12.7, 45.0, 76.8, 93.1, 95.3, 95.5, 95.0, 93.5, 78.3, 46.8, 14.8, 2.8], "largest_force_left_eV_per_A": 0.04}}, "top": {"r²SCAN+rVV10": {"a_b_c_A": [5.632, 5.009, 5.176], "volume_per_cation_site_A3": 36.51, "by_element": {"Nb": {"coordination": 5.0, "bond_A": 1.982, "bader_charge_e": 2.75}, "Zr": {"coordination": 5.7, "bond_A": 2.096, "bader_charge_e": 2.7}, "O": {"coordination": 2.9, "bond_A": 2.092, "bader_charge_e": -1.34}, "N": {"coordination": 2.2, "bond_A": 1.968, "bader_charge_e": -1.53}}, "mean_anion_shifts_from_fluorite_A": {"tetragonal_along_a": 0.537, "polar_along_c": -0.02, "antipolar_along_c": 0.341}}, "gap_eV": {"r²SCAN+rVV10": 3.85, "HSE06": 4.85}}}, "across the cation planes": {"motion": "The threefold oxygens go on through a plane of cations, by the Pbcm structure. That moves charge the opposite way to the other two routes.", "barrier_meV_per_formula_unit": {"r²SCAN+rVV10": 126.9, "r²SCAN": 138.6, "PBEsol": 131.2, "LDA": 130.0, "HSE06": 158.1}, "polarisation_uC_per_cm2": {"r²SCAN+rVV10": 66.2, "r²SCAN": 67.7, "PBEsol": 65.9, "LDA": 65.9}, "steepest_slope_as_a_field_there_and_back_MV_per_cm": {"r²SCAN+rVV10": [13.5, 13.0], "r²SCAN": [14.3, 13.7], "PBEsol": [14.3, 13.8], "LDA": [14.6, 14.4]}, "reversed_state's_energy_meV_per_formula_unit": {"r²SCAN+rVV10": 8.2, "r²SCAN": 9.5, "PBEsol": 6.7, "LDA": 5.5}, "r²SCAN+rVV10": {"anions'_mean_travel_against_the_cations_A": 0.691, "effective_charge_of_an_anion_over_that_travel_e": -2.02, "images": {"charge_switched_uC_per_cm2": [0.0, 9.1, 20.3, 34.4, 50.2, 67.3, 82.8, 98.3, 112.5, 123.5, 132.3], "energy_meV_per_formula_unit": [0.0, 8.1, 33.9, 73.8, 111.1, 126.9, 114.0, 80.7, 42.1, 16.5, 8.2], "largest_force_left_eV_per_A": 0.04}}, "top": {"r²SCAN+rVV10": {"a_b_c_A": [5.291, 4.992, 5.003], "volume_per_cation_site_A3": 33.03, "by_element": {"Nb": {"coordination": 5.5, "bond_A": 2.01, "bader_charge_e": 2.76}, "Zr": {"coordination": 6.1, "bond_A": 2.129, "bader_charge_e": 2.67}, "O": {"coordination": 3.0, "bond_A": 2.107, "bader_charge_e": -1.33}, "N": {"coordination": 3.5, "bond_A": 2.083, "bader_charge_e": -1.56}}, "mean_anion_shifts_from_fluorite_A": {"tetragonal_along_a": 0.368, "polar_along_c": 0.622, "antipolar_along_c": 0.624}}, "gap_eV": {"r²SCAN+rVV10": 3.61, "HSE06": 4.58}}}}, "easiest_uniform_route": {"r²SCAN+rVV10": "by the tetragonal structure", "PBEsol": "by the tetragonal structure", "HSE06": "by the tetragonal structure", "note": "r²SCAN+rVV10 counts the second band with the layers changing roles. The other methods have only the first bands."}, "lowest_free_path_found": {"search": "PET-MAD relaxed 14 paths, towards 3 reversed states. The one that was kept, by its r²SCAN+rVV10 top, began as the route by the tetragonal structure, taken as a moving front. It has 2 high summits in PET-MAD, of which r²SCAN+rVV10 refined 1. No path began from the second, lower band with the layers changing roles, which might have led to a lower one.", "barrier_meV_per_formula_unit": {"r²SCAN+rVV10": 36.0, "r²SCAN": 34.5, "PBEsol": 36.3, "LDA": 33.8, "HSE06": 34.5}, "note": "Its rows of oxygen are in step at its top, as at a saddle of uniform reversal, though a single atom can lead the motion there.", "r²SCAN+rVV10": {"barrier_eV_per_cell": 1.15, "rows_of_oxygen_at_the_top": {"under a fifth of the way": 0, "on their way": 8, "over four fifths of the way": 0}}, "top": {"r²SCAN+rVV10": {"a_b_c_A": [5.243, 5.083, 5.089], "volume_per_cation_site_A3": 33.9, "by_element": {"Nb": {"coordination": 5.0, "bond_A": 1.996, "bader_charge_e": 2.74}, "Zr": {"coordination": 6.4, "bond_A": 2.14, "bader_charge_e": 2.69}, "O": {"coordination": 3.2, "bond_A": 2.132, "bader_charge_e": -1.34}, "N": {"coordination": 2.8, "bond_A": 2.045, "bader_charge_e": -1.56}}, "mean_anion_shifts_from_fluorite_A": {"tetragonal_along_a": 0.314, "polar_along_c": -0.129, "antipolar_along_c": -0.095}}, "gap_eV": {"r²SCAN+rVV10": 3.62, "HSE06": 4.61}}}, "changes": {"from": "ZrO2, stress-free", "the barrier to uniform reversal by the tetragonal structure, in meV per formula unit": {"r²SCAN+rVV10": -5.7, "r²SCAN": -5.8, "PBEsol": -4.5, "LDA": -2.5, "HSE06": -5.9, "methods_agree_on_the_sign": "yes"}, "the barrier to uniform reversal with the layers changing roles, in meV per formula unit": {"r²SCAN+rVV10": -13.9, "r²SCAN": -12.8, "PBEsol": -10.6, "HSE06": -12.1, "methods_agree_on_the_sign": "yes among these, but there is no value in LDA", "note": "The other case's record lists a doubt on this."}, "the barrier to uniform reversal across the cation planes, in meV per formula unit": {"r²SCAN+rVV10": -2.2, "r²SCAN": -3.8, "PBEsol": -3.6, "LDA": -0.7, "HSE06": -5.7, "methods_agree_on_the_sign": "too close to tell"}, "the barrier on the lowest free path found, in meV per formula unit": {"r²SCAN+rVV10": -6.2, "r²SCAN": -6.3, "PBEsol": -5.3, "LDA": -4.5, "HSE06": -6.4, "methods_agree_on_the_sign": "yes"}, "the polarisation that reverses by the tetragonal structure, in μC/cm²": {"r²SCAN+rVV10": -0.7, "r²SCAN": -1.0, "PBEsol": -0.5, "LDA": -0.3, "methods_agree_on_the_sign": "too close to tell"}, "the polarisation that reverses across the cation planes, in μC/cm²": {"r²SCAN+rVV10": -0.3, "r²SCAN": -0.1, "PBEsol": -0.3, "LDA": -0.2, "methods_agree_on_the_sign": "too close to tell"}}, "r²SCAN+rVV10_structure_at_the_top_by_the_tetragonal_structure": {"cell_A": [[10.483, 0.0, 0.0], [0.0, 10.164, 0.0], [0.0, 0.0, 10.178]], "fractional_positions": {"Nb": "0.9921 0.0084 0.0320; 0.2579 0.5124 0.2838", "Zr": "0.9966 0.0050 0.5249; 0.0022 0.2442 0.2690; 0.0054 0.2458 0.7755; 0.9921 0.5006 0.0247; 0.9937 0.5038 0.5264; 0.0017 0.7503 0.2749; 0.0065 0.7507 0.7777; 0.2574 0.0060 0.2781; 0.2577 0.0005 0.7743; 0.2455 0.2521 0.0283; 0.2462 0.2504 0.5265; 0.2546 0.5031 0.7769; 0.2467 0.7464 0.0241; 0.2434 0.7455 0.5232; 0.4892 0.0044 0.0288; 0.4936 0.0017 0.5268; 0.5079 0.2458 0.2804; 0.5050 0.2492 0.7769; 0.4937 0.5035 0.0278; 0.4929 0.5045 0.5255; 0.5087 0.7433 0.2796; 0.5084 0.7462 0.7759; 0.7569 0.0026 0.2752; 0.7554 0.0033 0.7761; 0.7397 0.2422 0.0273; 0.7440 0.2459 0.5271; 0.7597 0.5015 0.2781; 0.7569 0.5034 0.7765; 0.7416 0.7452 0.0284; 0.7465 0.7485 0.5281", "O": "0.1457 0.1162 0.1483; 0.1051 0.1257 0.4004; 0.1481 0.1202 0.6522; 0.0963 0.1112 0.9046; 0.0853 0.3567 0.1221; 0.1676 0.3740 0.3764; 0.0888 0.3606 0.6255; 0.1611 0.3564 0.8751; 0.1521 0.6192 0.1574; 0.1022 0.6215 0.3997; 0.1461 0.6183 0.6509; 0.1036 0.6169 0.9035; 0.0819 0.8646 0.1200; 0.1583 0.8652 0.3758; 0.0892 0.8629 0.6276; 0.1676 0.8530 0.8702; 0.3936 0.1405 0.1489; 0.3548 0.1314 0.4008; 0.3973 0.1331 0.6486; 0.3486 0.1296 0.8999; 0.3314 0.4006 0.1393; 0.4099 0.3811 0.3873; 0.3410 0.3865 0.6380; 0.4067 0.3812 0.8919; 0.3988 0.6419 0.1399; 0.3963 0.6341 0.6467; 0.3542 0.6304 0.8953; 0.3316 0.8963 0.1259; 0.4116 0.8885 0.3781; 0.3400 0.8886 0.6278; 0.4142 0.8863 0.8808; 0.6414 0.1139 0.1494; 0.6050 0.1151 0.3995; 0.6468 0.1173 0.6490; 0.6002 0.1167 0.8990; 0.5838 0.3585 0.1299; 0.6633 0.3591 0.3789; 0.5887 0.3617 0.6305; 0.6608 0.3623 0.8802; 0.6470 0.6140 0.1498; 0.6081 0.6139 0.3997; 0.6474 0.6189 0.6491; 0.6032 0.6160 0.8988; 0.5855 0.8601 0.1285; 0.6615 0.8593 0.3810; 0.5914 0.8631 0.6314; 0.6660 0.8596 0.8795; 0.8536 0.1343 0.3947; 0.8973 0.1331 0.6432; 0.8507 0.1403 0.8890; 0.8364 0.3833 0.1306; 0.9151 0.3899 0.3779; 0.8384 0.3887 0.6290; 0.9130 0.3933 0.8756; 0.8986 0.6263 0.1498; 0.8551 0.6348 0.3980; 0.8979 0.6325 0.6490; 0.8535 0.6374 0.8976; 0.8407 0.8749 0.1405; 0.9093 0.8876 0.3871; 0.8434 0.8846 0.6395; 0.9172 0.8969 0.8900", "N": "0.3528 0.6267 0.3912; 0.8957 0.1215 0.1399"}}, "notes_on_the_results": {"doubts": ["In LDA the band with the layers changing roles settled on another way than in r²SCAN+rVV10, so its top (40.5 meV per formula unit) isn't counted as this route's barrier.", "In r²SCAN+rVV10 the band with the layers changing roles turns sharply at its highest image, which thus wasn't climbing when the band ended. So that barrier is only that image's height, and may be no saddle's."]}, "run_times": ["tighter r²SCAN+rVV10 relaxations of the phases in our DFT code, 12 runs (96 atoms): 42 to 81 s each on 8 vCPUs (AMD EPYC 9755).", "one route's r²SCAN+rVV10 relaxations and elastic bands in our DFT code, with starts and steps from PET-MAD, 4 runs (96 atoms): 492 to 908 s each on 8 vCPUs (AMD EPYC 9755).", "a search for paths with PET-MAD, and its r²SCAN+rVV10 saddles in our DFT code, 2 runs (96 atoms): 816 to 1,434 s each on 16 vCPUs (Intel Xeon 6975P-C).", "r²SCAN+rVV10 single points in our DFT code, with a search for lower electronic states and Bader charges (96 atoms): 1,483 s on 8 vCPUs (AMD EPYC 9755).", "the phases, bands and saddle relaxed again in r²SCAN, in our DFT code, with steps from PET-MAD (96 atoms): 1,319 s on 8 vCPUs (AMD EPYC 9755).", "tighter r²SCAN relaxations of the phases in our DFT code (96 atoms): 203 s on 8 vCPUs (AMD EPYC 9755).", "r²SCAN single points in our DFT code, with a search for lower electronic states (96 atoms): 703 s on 8 vCPUs (AMD EPYC 9755).", "the phases, bands and saddle relaxed again in PBEsol, in our DFT code, with steps from PET-MAD (96 atoms): 1,060 s on 8 vCPUs (AMD EPYC 9755).", "tighter PBEsol relaxations of the phases in our DFT code (96 atoms): 160 s on 8 vCPUs (AMD EPYC 9755).", "PBEsol single points in our DFT code, with a search for lower electronic states (96 atoms): 163 s on 8 vCPUs (AMD EPYC 9755).", "the phases, bands and saddle relaxed again in LDA, in our DFT code, with steps from PET-MAD (96 atoms): 2,143 s on 8 vCPUs (AMD EPYC 9755).", "tighter LDA relaxations of the phases in our DFT code (96 atoms): 168 s on 8 vCPUs (AMD EPYC 9755).", "LDA single points in our DFT code, with a search for lower electronic states (96 atoms): 191 s on 8 vCPUs (AMD EPYC 9755).", "HSE06 single points in our DFT code, with a search for lower electronic states, 2 runs (96 atoms): 56 to 61 s each on one H100.", "r²SCAN+rVV10 single points in our DFT code, with a search for lower electronic states and Berry phases (96 atoms): 1,996 s on 8 vCPUs (AMD EPYC 9755).", "r²SCAN single points in our DFT code, with a search for lower electronic states and Berry phases (96 atoms): 1,632 s on 8 vCPUs (AMD EPYC 9755).", "PBEsol single points in our DFT code, with a search for lower electronic states and Berry phases (96 atoms): 463 s on 8 vCPUs (AMD EPYC 9755).", "LDA single points in our DFT code, with a search for lower electronic states and Berry phases (96 atoms): 374 s on 8 vCPUs (AMD EPYC 9755).", "r²SCAN+rVV10 single points in our DFT code, with a search for lower electronic states, 3 runs (96 atoms): 170 to 194 s each on 8 vCPUs (AMD EPYC 9755)."]}